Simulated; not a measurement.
{"formula": "CsRaNbS4", "space_group": "P2_1/m", "property": "electric field gradients and quadrupole couplings", "method": {"name": "r²SCAN+rVV10", "program": "dft", "known_error": "In our tests on 74 crystals, 83 quadrupole couplings of various elements lay typically 10% from the measured ones, and within 25% four times in five, though small ones can be far off."}, "notes": ["The gradients are for atoms at rest. Vzz is the tensor's principal value of largest size. A coupling is the size of eQVzz/h, for the isotope's tabulated quadrupole moment Q (Stone, IAEA, INDC(NDS)-0833, 2021). A site's number counts its element's sites in the structure's order.", "We haven't compared a gradient at Ra with measurement, so the known error doesn't cover it.", "The values leave out spin–orbit coupling.", "The remaining notes are on the crystal's structure and ground state.", "Nearly all the compounds of Ra from which the hull is built are copies of like elements' compounds, so a missing competing phase is likelier than usual.", "The gap in r²SCAN+rVV10 is typically 20 to 30% too narrow, by our tests."], "structure": {"cell": {"a": 6.899, "b": 7.079, "c": 9.893, "beta": 110.14}, "sites": [["Cs", "2e", 0.1534, 0.25, 0.4097], ["Ra", "2e", 0.284, 0.25, 0.9722], ["Nb", "2e", 0.6722, 0.25, 0.7872], ["S", "2e", 0.8426, 0.25, 0.0324], ["S", "2e", 0.9006, 0.25, 0.6688], ["S", "4f", 0.5369, 0.0061, 0.2637]], "relaxed_in": "r²SCAN+rVV10", "starting_structure": "a guess, made by putting other elements into another crystal's structure, with its cell estimated from like compounds, by learned potentials and a fit to DFT's volumes"}, "values": {"sites": {"Cs": {"Vzz_1e21_V_per_m2": 2.83, "asymmetry": 0.68, "isotope": "133Cs", "quadrupole_coupling_size_MHz": 0.235, "highest_NQR_line_MHz": 0.048}, "Ra": {"Vzz_1e21_V_per_m2": -17.9, "asymmetry": 0.59}, "Nb": {"Vzz_1e21_V_per_m2": -4.02, "asymmetry": 0.53, "Vzz_axis": "at 17° to its shortest bond (to S)", "isotope": "93Nb", "quadrupole_coupling_size_MHz": 31.1, "highest_NQR_line_MHz": 5.07}, "S1": {"Vzz_1e21_V_per_m2": -0.72, "asymmetry": 0.33, "isotope": "33S", "quadrupole_coupling_size_MHz": 1.2, "highest_NQR_line_MHz": 0.613}, "S2": {"Vzz_1e21_V_per_m2": 1.42, "asymmetry": 0.15, "isotope": "33S", "quadrupole_coupling_size_MHz": 2.39, "highest_NQR_line_MHz": 1.2}, "S3": {"Vzz_1e21_V_per_m2": -1.41, "asymmetry": 0.45, "isotope": "33S", "quadrupole_coupling_size_MHz": 2.37, "highest_NQR_line_MHz": 1.23}}}, "ground_state": {"method": "r²SCAN+rVV10", "program": "dft", "energy_above_hull_meV_per_atom": 0, "magnetic_order": "none"}, "notes_on_the_results": {"notes": ["By Löwdin's projections, Nb's d orbitals hold 3.86 electrons, and dxy + dx²−y² − (dxz + dyz)/2 − dz² is −0.09, with z along the axis of Vzz. These counts move charge from anions to cations, so they compare only between sites with like neighbours, and to about 0.03 electron. A positive imbalance makes Vzz more positive, but uneven p orbitals, which aren't counted, often outweigh it."]}, "run_times": {"this_property": ["r²SCAN+rVV10 single point with electric field gradients (14 atoms, 90 k-points): 21 s on 16 vCPUs (Intel Xeon).", "r²SCAN+rVV10 single point (14 atoms, 90 k-points): 37 s on 16 vCPUs (Intel Xeon).", "Together these used 15 vCPU-minutes."]}}